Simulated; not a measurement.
{"formula": "Pt7GaGe2", "space_group": "I4/mmm", "property": "electric field gradients and quadrupole couplings", "method": {"name": "r²SCAN", "program": "dft", "known_error": "These runs use's own PAW data, which differ from the ground state's."}, "notes": ["The gradients are for atoms at rest. Vzz is the tensor's principal value of largest size. A coupling is the size of eQVzz/h, for the isotope's tabulated quadrupole moment Q (Stone, IAEA, INDC(NDS)-0833, 2021). A site's number counts its element's sites in the structure's order.", "Spin–orbit coupling is left out, which can move the gradients at and beside Pt. In our tests it moved some heavy elements' by next to nothing, and Bi's in Bi₂Se₃ by over half."], "caution": "Some of these results are doubtful; see the notes after them.", "values": {"sites": {"Pt1": {"Vzz_1e21_V_per_m2": -9.7, "asymmetry": 0.0, "Vzz_axis": "along c"}, "Pt2": {"Vzz_1e21_V_per_m2": 9.67, "asymmetry": 0.0, "Vzz_axis": "along c"}, "Pt3": {"Vzz_1e21_V_per_m2": -10.6, "asymmetry": 0.85, "Vzz_axis": "at right angles to c"}, "Ga": {"Vzz_1e21_V_per_m2": -0.97, "asymmetry": 0.0, "isotope": "69Ga", "quadrupole_coupling_size_MHz": 4.01, "highest_NQR_line_MHz": 2.01}, "Ge": {"Vzz_1e21_V_per_m2": 0.2, "asymmetry": 0.0, "isotope": "73Ge", "quadrupole_coupling_size_MHz": 0.946, "highest_NQR_line_MHz": 0.158}}}, "structure": {"cell": {"a": 3.995, "c": 19.944}, "sites": [["Pt", "2a", 0, 0, 0], ["Pt", "4d", 0, 0.5, 0.25], ["Pt", "8g", 0, 0.5, 0.0966], ["Ga", "2b", 0, 0, 0.5], ["Ge", "4e", 0, 0, 0.1725]], "relaxed_in": "r²SCAN", "starting_structure": "a calculated one from the Alexandria database"}, "ground_state": {"method": "r²SCAN", "program": "dft", "energy_above_hull_meV_per_atom": 28, "magnetic_order": "none"}, "notes_on_the_results": {"notes": ["By Löwdin's projections in the DFT code, Pt1's d orbitals hold 9.07 electrons, and dxy + dx²−y² − (dxz + dyz)/2 − dz² is +0.02, with z along the axis of Vzz; Pt2's d orbitals hold 9.02 electrons, and dxy + dx²−y² − (dxz + dyz)/2 − dz² is −0.02, with z along the axis of Vzz; Pt3's d orbitals hold 9.02 electrons, and dxy + dx²−y² − (dxz + dyz)/2 − dz² is +0.11, with z along the axis of Vzz. These counts move charge from anions to cations, so they compare only between sites with like neighbours, and to about 0.03 electron. A positive imbalance makes Vzz more positive, but uneven p orbitals, which aren't counted, often outweigh it.", "The gradient at Pt1, Pt2 and Pt3 is what is left of large parts that cancel.", "At Ga and Ge, a coarser mesh of k-points may change the gradient by up to a quarter, or by 0.04 × 10²¹ V/m² where it is small.", "We haven't compared a gradient at Pt1, Pt2 and Pt3 with measurement, so the known error doesn't cover it.", "Where the asymmetry is near 1, Vzz's sign and axis say little."]}, "run_times": {"this_property": ["r²SCAN single point with electric field gradients (10 atoms, 2,700 k-points): 65 s on 4 vCPUs (Intel Xeon).", "r²SCAN single point with electric field gradients on a coarser k-mesh as a check (10 atoms, 1,152 k-points): 81 s on 4 vCPUs (Intel Xeon).", "r²SCAN single point (10 atoms, 675 k-points): 26 s on 4 vCPUs (AMD EPYC).", "Together these used 11 vCPU-minutes."]}}